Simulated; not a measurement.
{"title": "Mn dissolved in NbAl₃", "series": ["Guests in NbAl₃, on the Al site", "Guests in NbAl₃, on the Nb site", "Mn in intermetallic compounds, on a host atom's site"], "method": "Plane-wave PAW DFT in our DFT code, in a neutral periodic cell of the ideal crystal, of fixed size, at 0 K, with no zero-point energy or spin–orbit coupling. The learned potential PET-OMat-S 1.0 proposed starting structures, and gives none of the values. r²SCAN relaxed them with quicker settings: a 2×2×2 k-mesh, a smearing of 0.2 eV, coarser grids, larger cores for a host's late metals, and plane waves that fade out around 390 eV. r²SCAN's energies are single points at those structures, on a 6×6×5 mesh (interpolated from a coarser one) with that cutoff at 510 eV and a search for lower electronic and magnetic states, and are extrapolated from a smearing of 0.1 eV to none. PBEsol, RPBE and optB86b-vdW gave single points on the coarse mesh, with spin only where r²SCAN has moments and with those structures stretched to each one's own lattice, and take r²SCAN's correction for the mesh.", "definitions": "A solution energy is that of putting one guest atom in the crystal, and is positive where that costs energy. The guest comes from face-centred cubic Mn (not the measured α phase), begun antiferromagnetic, whose atoms' moments, in μB, are 3.7 in r²SCAN, 0.8 in PBEsol, 2.1 in RPBE and 1.3 in optB86b-vdW. A removed host atom goes to a reservoir at either of two limits. Each is where the host meets that pure element (body-centred cubic Nb; face-centred cubic Al) or, if that comes first, where the other element's vacancies cost nothing. Each method has its own limits, which are named as in r²SCAN. These are outer bounds, which ignore antisites, the host's other compounds and any that the guest would form. A relaxation volume is by how much the defect would swell the crystal at a fixed shape (which the bulk modulus also assumes), from the cell's pressure. The strain energy is roughly what that swelling would take off the solution energy, and hasn't been taken off. A route's highest saddle includes the making of any vacancy, and so is its activation energy in equilibrium, along its easiest direction. Routes and sites that aren't listed aren't compared, and may be lower.", "known_errors": "These solution energies haven't been checked against measurements. In compounds, activation energies were on average 51% off the measured ones, and 9 of 10 were too high. That misses our mark for the values. In tests, a final mesh 1.6 times as dense moved 9 solution energies by 0.03 eV on average (0.9% of their size, and 0.06 eV at most). Cells of twice the size moved 15 solution energies by 0.05 eV on average (1.4% of their size, and 0.19 eV at most). VASP in our DFT code's place moved 9 solution energies by 0.01 eV on average (0.3% of their size, and 0.03 eV at most).", "host": {"name": "NbAl₃", "structure": "TiAl₃ type", "space_group": "I4/mmm (139)", "r²SCAN lattice constants, Å": [3.835, 3.835, 8.579], "r²SCAN bulk modulus, GPa": 136, "supercell": "108 sites, at least 11.5 Å from their images", "formation energy, eV per atom": {"r²SCAN": -0.48, "PBEsol": -0.42, "RPBE": -0.42, "optB86b-vdW": -0.42}, "r²SCAN mean Bader charges, e": {"Nb": -0.59, "Al": 0.19}, "r²SCAN chemical potentials, in eV from the pure elements'": {"Nb-rich": {"Nb": 0.0, "Al": -0.64}, "Al-rich": {"Nb": -1.93, "Al": 0.0}}}, "sites": {"on the Nb site": {"solution energy, eV": {"against pure Nb": {"r²SCAN": 1.34, "PBEsol": 1.3, "RPBE": 1.12, "optB86b-vdW": 1.24}, "Nb-rich": {"r²SCAN": 1.34, "PBEsol": 1.3, "RPBE": 1.12, "optB86b-vdW": 1.24}, "Al-rich": {"r²SCAN": -0.59, "PBEsol": -0.39, "RPBE": -0.55, "optB86b-vdW": -0.44}}, "agreement": "r²SCAN, PBEsol, RPBE and optB86b-vdW put its value against pure Nb from 1.12 to 1.34 eV, a spread of 16% of r²SCAN's value.", "in r²SCAN": {"guest's nearest atoms' distances, Å": {"Al": [2.65, 2.65, 2.65, 2.65, 2.86, 2.86, 2.86, 2.86, 2.86, 2.86, 2.86, 2.86]}, "guest's Bader charge, e": -0.44, "guest's Bader volume, Å³": 16.5, "guest's moment, μB": 2.85, "relaxation volume, Å³": -3.9, "those distances in the perfect crystal, Å": {"Al": [2.71, 2.71, 2.71, 2.71, 2.88, 2.88, 2.88, 2.88, 2.88, 2.88, 2.88, 2.88]}, "guest's distance from the site, Å": 0.0, "largest move of a host atom, Å": 0.06, "strain energy of the fixed cell, eV": 0.0, "atoms around the guest (x y z from it, Å)": "Al -1.88 -1.87 0.00; Al -1.87 1.88 0.00; Al 1.88 -1.87 0.00; Al 1.88 1.88 0.00; Al 0.00 -1.91 2.12; Al 0.00 -1.91 -2.12; Al -1.92 0.00 2.12; Al 1.92 0.00 2.12; Al -1.92 0.00 -2.13; Al 0.00 1.92 2.12; Al 1.92 0.00 -2.13; Al 0.00 1.92 -2.13"}}, "on the Al site": {"solution energy, eV": {"against pure Al": {"r²SCAN": 0.73, "PBEsol": 1.19, "RPBE": 0.83, "optB86b-vdW": 1.09}, "Nb-rich": {"r²SCAN": 0.09, "PBEsol": 0.62, "RPBE": 0.28, "optB86b-vdW": 0.53}, "Al-rich": {"r²SCAN": 0.73, "PBEsol": 1.19, "RPBE": 0.83, "optB86b-vdW": 1.09}}, "agreement": "r²SCAN, PBEsol, RPBE and optB86b-vdW put its value against pure Al from 0.73 to 1.19 eV, a spread of 63% of r²SCAN's value.", "in r²SCAN": {"guest's nearest atoms' distances, Å": {"Al": [2.69, 2.69, 2.69, 2.69, 2.81, 2.81, 2.81, 2.81], "Nb": [2.9, 2.9, 2.9, 2.9]}, "guest's Bader charge, e": -0.17, "guest's Bader volume, Å³": 15.1, "guest's moment, μB": 3.69, "relaxation volume, Å³": 1.2, "those distances in the perfect crystal, Å": {"Al": [2.71, 2.71, 2.71, 2.71, 2.88, 2.88, 2.88, 2.88], "Nb": [2.88, 2.88, 2.88, 2.88]}, "guest's distance from the site, Å": 0.0, "largest move of a host atom, Å": 0.07, "strain energy of the fixed cell, eV": 0.0, "atoms around the guest (x y z from it, Å)": "Al 1.90 -1.90 0.00; Al -1.90 1.90 0.00; Al -1.90 -1.90 0.00; Al 1.90 1.90 0.00; Al 0.00 -1.89 -2.08; Al -1.89 0.00 2.08; Al 0.00 1.89 -2.08; Al 1.89 0.00 2.08; Nb -1.94 0.00 -2.16; Nb 1.94 0.00 -2.16; Nb 0.00 1.94 2.16; Nb 0.00 -1.94 2.16", "each Wyckoff site's energy over the lowest, with the quicker settings, eV": [["2b", 0.1], ["4d", 0.0]]}}}, "compared": {"Nb-rich": {"lowest of these sites": {"r²SCAN": "Al site", "PBEsol": "Al site", "RPBE": "Al site", "optB86b-vdW": "Al site"}, "each route's highest saddle over the guest on its lowest site, eV": {"by Al vacancies": {"r²SCAN": 3.05, "PBEsol": 3.03, "RPBE": 2.72, "optB86b-vdW": 2.87}}}, "Al-rich": {"lowest of these sites": {"r²SCAN": "Nb site", "PBEsol": "Nb site", "RPBE": "Nb site", "optB86b-vdW": "Nb site"}, "each route's highest saddle over the guest on its lowest site, eV": {"by Al vacancies": {"r²SCAN": 5.01, "PBEsol": 5.18, "RPBE": 4.67, "optB86b-vdW": 4.96}}}}, "run_times": ["r²SCAN relaxation of the perfect supercell, in our DFT code (108 atoms): 38 s on 16 vCPUs (AMD EPYC).", "r²SCAN single points at the full cutoff, on the fine mesh with a search for lower electronic states, and on the coarse mesh, in our DFT code, 3 runs (108 atoms): 26 to 28 s each on one H100.", "single points in PBEsol, RPBE, optB86b-vdW, in our DFT code, 3 runs (108 atoms): 9 to 19 s each on one H100.", "relaxations of a reference crystal or molecule in each functional, in our DFT code, 8 runs (1 to 4 atoms): 6 to 61 s each on 8 vCPUs (AMD EPYC, AMD EPYC 9755, Intel Xeon).", "a search for single sites' forms with the learned potential PET-OMat-S 1.0, which only proposes structures, 2 runs (108 atoms): 80 to 95 s each on 4 vCPUs (AMD EPYC, Intel Xeon).", "r²SCAN relaxations of one site, in our DFT code, 2 runs (108 atoms): 134 to 237 s each on 8 vCPUs (AMD EPYC)."]}